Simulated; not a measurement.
{"formula": "Ca4TbO(BO3)3", "space_group": "Cm", "property": "Bader charges", "method": {"name": "r²SCAN, with Bader's analysis of the density", "program": "our DFT code", "known_error": "In our tests on ten compounds of lanthanides with 4f in the core, our DFT code's charge on the lanthanide was 0.03 to 0.08 e higher than VASP's, and no other element's differed by more."}, "notes": ["Sites are numbered by element in the order of the structure's list, and are given only where an element's atoms differ by 0.05 e or more.", "A Bader charge is not an oxidation state: in a salt it's usually smaller, and in an alloy it also counts how the atoms share the space.", "Our own script averages the atoms' charges, and gives any maximum of the density on a bond between two like atoms of a non-metal or metalloid to those atoms.", "The remaining notes are on the crystal's structure and ground state.", "Tb is calculated as trivalent, with its 4f electrons held in the core, so their moment and levels are left out. Its PAW file is pslibrary's, regenerated with an added f projector that was set by agreement with VASP.", "Tb's filled 4f level can really lie above the anions' bands, and narrow the gap greatly.", "The gap in r²SCAN is usually too narrow, unless a real 4f level lies inside it."], "values": {"mean_charges_e": {"Ca": 1.61, "Tb": 2.23, "B": 2.4, "O": -1.59}, "charges_of_unlike_sites_e": {"O1": -1.46, "O2": -1.59, "O3": -1.61, "O4": -1.6, "O5": -1.61, "O6": -1.59}, "mean_basin_volumes_Å3": {"Ca": 11.8, "Tb": 14.2, "B": 1.6, "O": 15.7}}, "structure": {"cell": {"a": 8.064, "b": 15.968, "c": 3.536, "beta": 101.28}, "sites": [["Ca", "4b", 0, 0.1122, 0], ["Ca", "4b", 0.1215, 0.3171, 0.3268], ["Tb", "2a", 0.3605, 0, 0.6739], ["B", "2a", 0.7324, 0, 0.3723], ["B", "4b", 0.309, 0.1938, 0.7545], ["O", "2a", 0.1879, 0, 0.0945], ["O", "2a", 0.5581, 0, 0.2757], ["O", "4b", 0.1508, 0.1722, 0.5574], ["O", "4b", 0.3188, 0.4252, 0.4205], ["O", "4b", 0.3298, 0.2683, 0.9521], ["O", "4b", 0.4458, 0.1414, 0.75]], "relaxed_in": "r²SCAN", "starting_structure": "a calculated one from the Open Quantum Materials Database"}, "ground_state": {"method": "r²SCAN", "program": "our DFT code", "energy_above_hull_meV_per_atom": 2, "magnetic_order_without_4f_moments": "none"}, "run_times": {"this_property": ["Our DFT code, r²SCAN single point with Bader charges (18 atoms, 192 k-points): 23 s on 16 vCPUs (AMD EPYC)."]}}